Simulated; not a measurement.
{"formula": "CuV2O6", "space_group": "C2/m", "property": "a calculation that gave no result", "of": {"calculation": "magnetocrystalline anisotropy", "settings": {"functional": "r2SCAN", "self-consistent": false}}, "method": {"name": "magnetocrystalline anisotropy, for the crystal as relaxed in r²SCAN+U (U = 3 eV on Cu and 1 eV on V)", "program": "dft"}, "notes": ["The remaining notes are on the crystal's structure and ground state.", "In our tests on ten oxides and oxychlorides of divalent Cu, the gap in r²SCAN with a U missed measured ones by 0.4 eV on average, and was from 1.0 too narrow to 0.4 too wide.", "r²SCAN+U can choose the wrong magnetic order, or give one to a crystal that really has none."], "structure": {"cell": {"a": 9.199, "b": 3.511, "c": 6.501, "beta": 109.41}, "sites": [["Cu", "2a", 0, 0, 0], ["V", "4i", 0.1968, 0, 0.6624], ["O", "4i", 0.035, 0, 0.73], ["O", "4i", 0.3042, 0, 0.4291], ["O", "4i", 0.3444, 0, 0.8917]], "relaxed_in": "r²SCAN+U (U = 3 eV on Cu and 1 eV on V)", "starting_structure": "a calculated one from the Alexandria database"}, "ground_state": {"method": "r²SCAN+U", "program": "dft", "energy_above_hull_meV_per_atom": 1, "magnetic_order": "antiferromagnetic"}, "notes_on_the_results": {"notes": ["The anisotropy is not settled, since second variation couldn't be solved, and self-consistent runs alone aren't made for an order of so low a symmetry. The finest k-mesh has 60 points, with a smearing of 0.05 eV."]}, "run_times": {"this_calculation": ["r²SCAN single point with force-theorem magnetic anisotropy, stopped by an error (18 atoms, 60 k-points, spin-polarised): 24 s on 16 vCPUs (AMD EPYC).", "r²SCAN single point (18 atoms, 60 k-points, spin-polarised): 63 s on 4 vCPUs (AMD EPYC).", "pymatgen, Ewald sums of magnetic dipoles: 1 s on 4 vCPUs (AMD EPYC).", "Together these used 11 vCPU-minutes."]}}